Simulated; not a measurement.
{"formula": "Sr2RhTaO6", "space_group": "I4/m", "property": "point defect", "of": {"defect": "Rh on Ta's site"}, "method": {"name": "HSE06 supercell at one k-point, with the atoms held where r²SCAN left them after a search in PBEsol, and corrected for its size", "program": "VASP 6.6.1, with our DFT code for the band gap and the permittivities, and pydefect 0.10.1 for the correction"}, "notes": ["Charges from 0 to −4 were calculated, in a supercell of 60 atoms whose images lie 9.7 Å apart. There, at one mean-value k-point, away from Γ, VASP relaxed 21 defect structures with PBEsol, and then, with r²SCAN, the best at each charge that the defect held. A relaxation stops, often at its first step in the second functional, once it is predicted to gain under 4 meV more in the first or 8 meV in the second, and that gain is counted. One that runs out of steps may have up to 50 meV left. The size correction (after Kumagai and Oba) uses a static permittivity of 18 to 21 by axis.", "Each charge's spin was chosen at a k-point that splits degenerate levels, and in PBEsol unless another came close there, so a higher one may be the true one. Only the nearest neighbours are listed, so longer bonds may be left out.", "In such a compound of Rh and Ta, HSE06's gap may be too wide as well as too narrow, and the levels' depths err with it.", "The remaining notes are on the crystal's structure and ground state.", "In our tests on compounds of Rh, Ir, Pd, Pt or Au with oxygen or a halogen, the gap in r²SCAN was typically 30 to 50% narrower than HSE06's, which may itself be too wide."], "caution": "Some of these results are doubtful; see the notes after them.", "structure": {"cell": {"a": 5.593, "c": 8.001}, "sites": [["Sr", "4d", 0, 0.5, 0.25], ["Rh", "2a", 0, 0, 0], ["Ta", "2b", 0, 0, 0.5], ["O", "4e", 0, 0, 0.2534], ["O", "8h", 0.2157, 0.2913, 0]], "relaxed_in": "r²SCAN", "starting_structure": "a calculated one, made by putting other elements into a structure from the Materials Project or the Crystallography Open Database and relaxing it with the learned potential PET-OMat"}, "values": {"host_band_gap_eV": 3.02, "stable_charges": [0, -1, -2], "further_charges_may_be_stable": true, "transition_levels": [{"charges": "0/-1", "above_valence_band_eV": 0.44, "below_conduction_band_eV": 2.58}, {"charges": "-1/-2", "above_valence_band_eV": 1.23, "below_conduction_band_eV": 1.79}]}, "ground_state": {"method": "r²SCAN", "program": "our DFT code", "energy_above_hull_meV_per_atom": 0, "magnetic_order": "none"}, "notes_on_the_results": {"notes": ["VASP then ran HSE06 on five of the defect's structures and on the perfect cell, with the atoms held. Those are the states that were stable in r²SCAN or might become so, with any other spin that lay lowest in PBEsol but that neither of the two could hold, and the hybrid hasn't tested any other charge. The valence-band top is the perfect cell's highest level, moved by r²SCAN's step from its k-point to the true top, and the gap of 3.0 eV is HSE06's by our DFT code. These values leave out spin–orbit coupling, which narrows the ground state's gap by 0.04 eV.", "The study in r²SCAN has these doubts. At a charge of −3, but for the move of the conduction-band bottom to HSE06's, electrons are bound hardly more deeply than in the perfect crystal, if at all, and may lie on the host. So that charge isn't counted. Whether a charge more negative than −2 is stable isn't known, since that turns on an energy that this method can't give. The hybrid ran only on its structures, so a level beside a charge of −3 isn't settled here either.", "As the Fermi level rises through the gap, the defect's charge goes from 0 to −1, then −2. (0/−1) lies 0.44 eV above the valence-band top and 2.58 eV below the conduction-band bottom. (−1/−2) lies 1.23 eV above the valence-band top and 1.79 eV below the conduction-band bottom. No positive state was found to be stable in the gap.", "Counting from the valence-band top, the study from r²SCAN's energies, in the same gap, has (0/−1) at 1.15 eV; (−1/−2) at 1.67 eV; (−2/−3) at 2.88 eV. Not all of that study's levels are settled.", "At a charge of −2, it has 6 O at 2.05 Å, where Ta had 6 O at 1.97 Å. At a charge of −1, with one unpaired electron and 63% of the atoms' spin on one Rh, it has 6 O at 2.00 to 2.05 Å, where Ta had 6 O at 1.97 Å. At a charge of 0, with two unpaired electrons and 43% of the atoms' spin on one Rh, it has 6 O at 2.01 Å, where Ta had 6 O at 1.97 Å.", "Where Rh has a partly filled d or f shell, its levels are less sure, since its structures and spins come from semilocal functionals, and a hybrid too can misplace such a shell. No run was made at a positive charge, since the search stops where PBEsol shows no level of the defect's own for more holes, so such a state isn't ruled out.", "Another form of this crystal is 1 meV per atom lower, so this one may be unstable to a distortion that this supercell can't hold."], "on_the_method": {"known_error": "This sort of defect wasn't checked systematically, but donors' levels deeper than 0.1 eV were 0.3 eV from measured ones on average, and anion vacancies' 0.5 eV."}}, "run_times": {"this_property": ["Our DFT code, HSE06 single point with band energies (10 atoms, 4×4×4 k-mesh, bands at 3 k-points): 24 s on 16 vCPUs (AMD EPYC).", "Our DFT code, r²SCAN single point with band energies (10 atoms, 6×6×6 k-mesh, bands at 4 k-points): 12 s on 4 vCPUs (AMD EPYC).", "Our DFT code, r²SCAN DFPT Γ-point phonons, permittivity and Born charges with their ground state (10 atoms, 5×5×5 k-mesh, further k-points of its own for the field's response): 26 s on 16 vCPUs (AMD EPYC).", "pydefect, finite-size charge corrections, 24 runs: 2 to 3 s each on 4 vCPUs (AMD EPYC), summing to 52 s.", "Its runs, timed or not, include those on the perfect crystal, and the semilocal search for the defect's structures."]}}